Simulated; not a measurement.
{"formula": "BaSrMnSe3", "space_group": "Cmcm", "property": "effective masses", "method": {"name": "r²SCAN+rVV10 without spin–orbit coupling or phonons, as the bare bands' conductivity masses, averaged over each edge's carriers at 300 K", "program": "The DFT code and BoltzTraP2 26.3.1", "known_error": "We have no test on magnets or on bands as narrow as its holes', whose masses depend strongly on the functional, and whose real carriers often hop as small polarons."}, "notes": ["A carrier's mass is the harmonic mean over directions.", "The distance to the next band is the least at one k-point, among the states within 0.1 eV of the edge.", "The masses are averaged over magnetic domains.", "The moments are held in their order, which a real crystal may have lost at 300 K. Another order, even of nearly the same energy, can halve or double a heavy mass.", "The remaining notes are on the crystal's structure and ground state.", "Without a U, the gap in r²SCAN+rVV10 of a compound with moments on an open d shell can be several times too narrow.", "r²SCAN+rVV10 can choose the wrong magnetic order, or give one to a crystal that really has none."], "caution": "Some of these results are doubtful; see the notes after them.", "structure": {"cell": {"a": 4.349, "b": 14.098, "c": 11.598}, "sites": [["Ba", "4c", 0, 0.2516, 0.25], ["Sr", "4a", 0, 0, 0], ["Mn", "4c", 0, 0.5329, 0.25], ["Se", "4c", 0, 0.931, 0.25], ["Se", "8f", 0, 0.3592, 0.5796]], "relaxed_in": "r²SCAN+rVV10", "starting_structure": "a calculated one from the Open Quantum Materials Database"}, "values": {"electron_mass_mₑ": 0.59, "electron_masses_by_direction_mₑ": {"along a": 0.42, "along b": 0.68, "along c": 0.8}, "electron_density_of_states_mass_mₑ": 0.59, "effective_density_of_conduction_states_at_300_K_per_cm3": 1.1e+19, "distance_to_the_next_conduction_band_of_its_spin_eV": 0.33, "hole_mass_mₑ": 4.7, "hole_masses_by_direction_mₑ": {"along c": 2.5, "along b": 5.6, "along a": 20}, "hole_density_of_states_mass_mₑ": 8.4, "effective_density_of_valence_states_at_300_K_per_cm3": 6.1e+20, "distance_to_the_next_valence_band_of_its_spin_eV": 0.0}, "ground_state": {"method": "r²SCAN+rVV10", "program": "dft", "energy_above_hull_meV_per_atom": 41, "magnetic_order": "antiferromagnetic"}, "notes_on_the_results": {"notes": ["The magnetic cell is twice as large as the crystal's primitive cell. That folds the bands, so the next band can be the same one, brought from another wavevector.", "A check of the slopes at some points suggests that the interpolation makes the holes about 8% too heavy.", "The remaining notes are on the crystal's structure and ground state.", "Another structure of this formula, one from OQMD in space group Pnma, lies 29 meV per atom below the crystal."]}, "run_times": {"this_property": ["r²SCAN+rVV10 single point with band energies, 6 runs (24 atoms, 60 k-points, spin-polarised): from 37 s (bands at 1 k-point) to 6.6 min (bands at 252 k-points) on 16 vCPUs, summing to 17 min.", "BoltzTraP2, band interpolation and Boltzmann transport (24 atoms, 16 bands, 470 irreducible k-points): 5 s on 4 vCPUs (Intel Xeon).", "Together these used 4.5 vCPU-hours."]}}